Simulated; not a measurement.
{"formula": "La2YCo2", "space_group": "C2/c", "property": "plasma frequency and Fermi velocity", "method": {"name": "r²SCAN", "program": "The DFT code and BoltzTraP2 26.3.1", "known_error": "In our tests on 28 metals, its plasma frequencies missed the measured ones by 13% in the median and were mostly too high, most of all in the magnets Fe and FeSn, at 1.7 and 2.6 times the measured."}, "notes": ["BoltzTraP2 interpolated the bands from 10370 irreducible k-points. The sums over the Fermi surface are at 300 K, without spin–orbit coupling. The plasma frequency is Drude's, unscreened. All electrons are taken to have one mean free path λ, which isn't calculated. Correlations that make electrons heavier are left out.", "These are the figures of the magnetic order that is given, and can change much with that order.", "The remaining notes are on the crystal's structure and ground state.", "r²SCAN puts the magnetic metals Cr, Fe and Co too low in energy beside many of their compounds, so one that has been made can seem unstable, most of all where that element is among its competing phases.", "r²SCAN can give a metal moments that are too large, or that the real one lacks, and can choose the wrong order."], "structure": {"cell": {"a": 11.376, "b": 6.395, "c": 7.373, "beta": 108.8}, "sites": [["La", "8f", 0.1647, 0.1061, 0.1537], ["Y", "4e", 0, 0.5432, 0.25], ["Co", "8f", 0.1749, 0.3388, 0.5423]], "relaxed_in": "r²SCAN", "starting_structure": "a calculated one from the Alexandria database"}, "values": {"plasma_frequency_eV": 2.02, "rms_fermi_velocity_1e5_m_per_s": 2.49, "resistivity_times_mean_free_path_1e-16_ohm_m2": 32.2, "lowest_plasma_frequency_eV": 1.89, "highest_plasma_frequency_eV": 2.22, "resistivity_times_mean_free_path_along_best_axis_1e-16_ohm_m2": 26.5, "resistivity_times_mean_free_path_along_worst_axis_1e-16_ohm_m2": 36.4}, "ground_state": {"method": "r²SCAN", "program": "dft", "energy_above_hull_meV_per_atom": 124, "magnetic_order": "antiferromagnetic"}, "notes_on_the_results": {"notes": ["The plasma frequency is 2.22 eV along [10−1], 1.93 along b and 1.89 at 25° from [101], with a root mean square of 2.02. On their own k-mesh, these sums have 0.64 states per eV and atom at the Fermi level.", "The resistivity times λ is 26.5 × 10⁻¹⁶ Ω m² along [10−1], 35.8 along b and 36.4 at 26° from the normal to the ab plane, with a harmonic mean of 32.2."]}, "run_times": {"this_property": ["r²SCAN single point with band energies, 29 runs (10 atoms, 384 k-points, spin-polarised): from 83 s (bands at 152 k-points) to 2.1 min (bands at 648 k-points) on 16 vCPUs (AMD EPYC), summing to 51 min.", "BoltzTraP2, band interpolation and Boltzmann transport, 3 runs (10 atoms, 14 bands): from 5 s (152 irreducible k-points) to 10 s (1,082 irreducible k-points) on 4 vCPUs (AMD EPYC), summing to 21 s.", "BoltzTraP2, band interpolation and Boltzmann transport, 2 runs (10 atoms, 14 bands): 26 s (3,242 irreducible k-points) and 3.7 min (10,370 irreducible k-points) on 32 vCPUs (AMD EPYC).", "Together these used 16 vCPU-hours."]}}